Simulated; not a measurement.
{"material": "amorphous Tm₀.₉Ta₀.₁O₁.₆ on GaN", "family": "amorphous insulators on GaN and silicon carbide", "design": {"channel": "GaN", "host": "Tm", "guest": "Ta", "share": 0.1, "nitrogen": 0}, "what": "one periodic stack of partly crystallised Tm₀.₉Ta₀.₁O₁.₆ and GaN(0001), with two interfaces", "formula": "Ga120Ta4Tm36H18N120O73", "method": "Quenched from the melt with the learned potential PET-MAD, and partly relaxed in r²SCAN (our DFT code) with the channel's inner planes held. The barriers use this stack's line-up, HSE06 edges for the channel, and dielectric-dependent PBE0 edges for the vibrating glass. The channel is two mirrored halves, whose backs are capped with hydrogen and face each other across a gap.", "check_against_measurements": {"summary": "Barriers for holes were compared with 18 photoemission values from three groups, mostly of simple oxides on GaN. A change of insulator within one group's values was 0.63 eV off, against 1.03 eV for predicting no change, but among the metal oxides alone it was hardly better than predicting no change. Barriers for electrons failed the same check (1.6 eV off, no better than no change), and oxynitrides, the interface's own dipole and the other properties are unchecked.", "properties": {"barrier for holes": {"bar": "missed, with an error in a change of 0.63 eV, where 0.5 was allowed and predicting no change gives 1.03", "least_change_taken_as_resolved": "0.65 eV"}}, "failed": {"barrier for electrons": "an error in a change of 1.63 eV, against a bar of 0.50 and 1.60 for predicting no change"}}, "known_limit": "Against 12 measured cases on GaN and SiC, ten of this method's conduction edges were within about 0.8 eV, as often high as low. MgO's was about 3 eV too low, and that of an oxide of Al and Ti 1.5 eV too high. So a change in the barrier for electrons between insulators was no better than predicting none. Where our DFT code holds a lanthanide's 4f shell in the core, it uses pslibrary's PAW files with an added f projector. That projector was set by agreement with VASP, so a repeat in VASP isn't wholly independent.", "caveats": ["The learned potential treated Tm as Lu. DFT has Tm with its 4f shell in the core, so the edges leave out any 4f levels.", "By our own rule, a cell is partly crystallised if its cations' strongest Bragg peak is over half a perfect crystal's. Glassy ones have 0.15 to 0.4 of it, and some lie between.", "The hybrid's gaps of these glasses can miss those of real films by about 2 eV either way. Silica's is 9.9 eV against a measured 8.9 (Afanas'ev and Stesmans, 2000), and MgO's barriers on GaN are 2.3 eV for holes and 0.1 for electrons, against a measured 1.2 and 2.8 (Supardan and colleagues, 2019)."], "quench_ps": 13.8, "partly_crystallised": true, "strongest_bragg_peak_of_the_cations": 0.516, "barriers_ev": {"electrons": 1.691, "holes": 0.955}, "r2scan_gap_at_one_k_point_ev": 2.109, "largest_force_left_ev_angstrom": 0.103, "structure_from_learned_potential": {"lattice_angstrom": [[9.567, 5.524, 0.0], [-9.567, 5.524, 0.0], [0.0, 0.0, 45.033]], "sites_fractional": [["Ga", 0.0039, 0.5035, 0.6218], ["Ga", 0.1706, 0.8362, 0.623], ["Ga", 0.005, 0.0024, 0.6245], ["Ga", 0.1718, 0.3354, 0.6216], ["Ga", 0.3415, 0.6727, 0.6214], ["Ga", 0.3369, 0.1696, 0.6229], ["Ga", 0.5041, 0.5043, 0.6224], ["Ga", 0.6703, 0.8349, 0.6228], ["Ga", 0.5056, 0.0028, 0.6226], ["Ga", 0.6692, 0.3353, 0.6208], ["Ga", 0.8367, 0.6707, 0.6225], ["Ga", 0.8353, 0.1676, 0.6209], ["N", 0.1713, 0.6702, 0.6087], ["N", 0.3376, 0.0033, 0.609], ["N", 0.1691, 0.1667, 0.6089], ["N", 0.3385, 0.5034, 0.6081], ["N", 0.5074, 0.8379, 0.608], ["N", 0.5016, 0.3365, 0.6086], ["N", 0.6701, 0.6695, 0.6085], ["N", 0.838, 0.0002, 0.6092], ["N", 0.6689, 0.1685, 0.6076], ["N", 0.8375, 0.5048, 0.6086], ["N", 0.0035, 0.8366, 0.6091], ["N", 0.0038, 0.3356, 0.6082], ["Ga", 0.1673, 0.6674, 0.5652], ["Ga", 0.3339, 0.0004, 0.5655], ["Ga", 0.1667, 0.166, 0.5654], ["Ga", 0.3342, 0.5004, 0.5649], ["Ga", 0.5013, 0.8342, 0.5649], ["Ga", 0.4997, 0.3336, 0.5651], ["Ga", 0.6671, 0.6671, 0.5651], ["Ga", 0.8342, 0.9995, 0.5655], ["Ga", 0.6665, 0.1663, 0.5647], ["Ga", 0.8341, 0.501, 0.565], ["Ga", 0.0006, 0.8341, 0.5656], ["Ga", 0.0006, 0.3337, 0.5649], ["N", 0.0, 0.5, 0.5512], ["N", 0.1667, 0.8333, 0.5512], ["N", 0.0, 0.0, 0.5512], ["N", 0.1667, 0.3333, 0.5512], ["N", 0.3333, 0.6667, 0.5512], ["N", 0.3333, 0.1667, 0.5512], ["N", 0.5, 0.5, 0.5512], ["N", 0.6667, 0.8333, 0.5512], ["N", 0.5, 0.0, 0.5512], ["N", 0.6667, 0.3333, 0.5512], ["N", 0.8333, 0.6667, 0.5512], ["N", 0.8333, 0.1667, 0.5512], ["Ga", 0.0, 0.5, 0.5077], ["Ga", 0.1667, 0.8333, 0.5077], ["Ga", 0.0, 0.0, 0.5077], ["Ga", 0.1667, 0.3333, 0.5077], ["Ga", 0.3333, 0.6667, 0.5077], ["Ga", 0.3333, 0.1667, 0.5077], ["Ga", 0.5, 0.5, 0.5077], ["Ga", 0.6667, 0.8333, 0.5077], ["Ga", 0.5, 0.0, 0.5077], ["Ga", 0.6667, 0.3333, 0.5077], ["Ga", 0.8333, 0.6667, 0.5077], ["Ga", 0.8333, 0.1667, 0.5077], ["N", 0.1667, 0.6667, 0.4935], ["N", 0.3333, 1.0, 0.4935], ["N", 0.1667, 0.1667, 0.4935], ["N", 0.3333, 0.5, 0.4935], ["N", 0.5, 0.8333, 0.4935], ["N", 0.5, 0.3333, 0.4935], ["N", 0.6667, 0.6667, 0.4935], ["N", 0.8333, 1.0, 0.4935], ["N", 0.6667, 0.1667, 0.4935], ["N", 0.8333, 0.5, 0.4935], ["N", 0.0, 0.8333, 0.4935], ["N", 1.0, 0.3333, 0.4935], ["Ga", 0.1667, 0.6667, 0.45], ["Ga", 0.3333, 1.0, 0.45], ["Ga", 0.1667, 0.1667, 0.45], ["Ga", 0.3333, 0.5, 0.45], ["Ga", 0.5, 0.8333, 0.45], ["Ga", 0.5, 0.3333, 0.45], ["Ga", 0.6667, 0.6667, 0.45], ["Ga", 0.8333, 1.0, 0.45], ["Ga", 0.6667, 0.1667, 0.45], ["Ga", 0.8333, 0.5, 0.45], ["Ga", 0.0, 0.8333, 0.45], ["Ga", 1.0, 0.3333, 0.45], ["N", 0.0, 0.5, 0.4358], ["N", 0.1667, 0.8333, 0.4358], ["N", 0.0, 0.0, 0.4358], ["N", 0.1667, 0.3333, 0.4358], ["N", 0.3333, 0.6667, 0.4358], ["N", 0.3333, 0.1667, 0.4358], ["N", 0.5, 0.5, 0.4358], ["N", 0.6667, 0.8333, 0.4358], ["N", 0.5, 0.0, 0.4358], ["N", 0.6667, 0.3333, 0.4358], ["N", 0.8333, 0.6667, 0.4358], ["N", 0.8333, 0.1667, 0.4358], ["Ga", 0.0, 0.5, 0.3924], ["Ga", 0.1667, 0.8333, 0.3924], ["Ga", 0.0, 0.0, 0.3924], ["Ga", 0.1667, 0.3333, 0.3924], ["Ga", 0.3333, 0.6667, 0.3924], ["Ga", 0.3333, 0.1667, 0.3924], ["Ga", 0.5, 0.5, 0.3924], ["Ga", 0.6667, 0.8333, 0.3924], ["Ga", 0.5, 0.0, 0.3924], ["Ga", 0.6667, 0.3333, 0.3924], ["Ga", 0.8333, 0.6667, 0.3924], ["Ga", 0.8333, 0.1667, 0.3924], ["N", 0.1667, 0.6667, 0.3781], ["N", 0.3333, 1.0, 0.3781], ["N", 0.1667, 0.1667, 0.3781], ["N", 0.3333, 0.5, 0.3781], ["N", 0.5, 0.8333, 0.3781], ["N", 0.5, 0.3333, 0.3781], ["N", 0.6667, 0.6667, 0.3781], ["N", 0.8333, 1.0, 0.3781], ["N", 0.6667, 0.1667, 0.3781], ["N", 0.8333, 0.5, 0.3781], ["N", 0.0, 0.8333, 0.3781], ["N", 1.0, 0.3333, 0.3781], ["H", 0.3333, 1.0, 0.3555], ["H", 0.1667, 0.1667, 0.3555], ["H", 0.3333, 0.5, 0.3555], ["H", 0.5, 0.8333, 0.3555], ["H", 0.6667, 0.6667, 0.3555], ["H", 0.6667, 0.1667, 0.3555], ["H", 0.8333, 0.5, 0.3555], ["H", 0.0, 0.8333, 0.3555], ["H", 1.0, 0.3333, 0.3555], ["Ga", 0.9982, 0.5022, 0.0078], ["Ga", 0.1581, 0.837, 0.9997], ["Ga", 0.9984, 0.0032, 0.9992], ["Ga", 0.1621, 0.3294, 0.9987], ["Ga", 0.3291, 0.6669, 0.9998], ["Ga", 0.3388, 0.1688, 0.9981], ["Ga", 0.49, 0.5001, 0.0007], ["Ga", 0.6657, 0.8337, 0.997], ["Ga", 0.4946, 0.9974, 0.0016], ["Ga", 0.6641, 0.3448, 0.0014], ["Ga", 0.8329, 0.6715, 0.0004], ["Ga", 0.8223, 0.1713, 0.9989], ["N", 0.1642, 0.6714, 0.0144], ["N", 0.328, 0.9987, 0.0145], ["N", 0.1682, 0.167, 0.0133], ["N", 0.3232, 0.4993, 0.0144], ["N", 0.4982, 0.8311, 0.0137], ["N", 0.4953, 0.3371, 0.0151], ["N", 0.6622, 0.6664, 0.0137], ["N", 0.8313, 0.0065, 0.0128], ["N", 0.6586, 0.1714, 0.0144], ["N", 0.8336, 0.505, 0.0157], ["N", 0.9957, 0.8377, 0.0149], ["N", 0.9956, 0.3325, 0.0134], ["Ga", 0.1686, 0.6694, 0.0584], ["Ga", 0.3326, 0.0005, 0.0576], ["Ga", 0.1674, 0.1663, 0.0568], ["Ga", 0.332, 0.4997, 0.0576], ["Ga", 0.5008, 0.8329, 0.0573], ["Ga", 0.4985, 0.3333, 0.0579], ["Ga", 0.6658, 0.667, 0.0571], ["Ga", 0.833, 0.0003, 0.0566], ["Ga", 0.6658, 0.1672, 0.0577], ["Ga", 0.8318, 0.5007, 0.0591], ["Ga", 0.9997, 0.8343, 0.0578], ["Ga", 0.9998, 0.331, 0.0581], ["N", 0.0, 0.5, 0.0719], ["N", 0.1667, 0.8333, 0.0719], ["N", 0.0, 0.0, 0.0719], ["N", 0.1667, 0.3333, 0.0719], ["N", 0.3333, 0.6667, 0.0719], ["N", 0.3333, 0.1667, 0.0719], ["N", 0.5, 0.5, 0.0719], ["N", 0.6667, 0.8333, 0.0719], ["N", 0.5, 0.0, 0.0719], ["N", 0.6667, 0.3333, 0.0719], ["N", 0.8333, 0.6667, 0.0719], ["N", 0.8333, 0.1667, 0.0719], ["Ga", 0.0, 0.5, 0.1153], ["Ga", 0.1667, 0.8333, 0.1153], ["Ga", 0.0, 0.0, 0.1153], ["Ga", 0.1667, 0.3333, 0.1153], ["Ga", 0.3333, 0.6667, 0.1153], ["Ga", 0.3333, 0.1667, 0.1153], ["Ga", 0.5, 0.5, 0.1153], ["Ga", 0.6667, 0.8333, 0.1153], ["Ga", 0.5, 0.0, 0.1153], ["Ga", 0.6667, 0.3333, 0.1153], ["Ga", 0.8333, 0.6667, 0.1153], ["Ga", 0.8333, 0.1667, 0.1153], ["N", 0.1667, 0.6667, 0.1296], ["N", 0.3333, 1.0, 0.1296], ["N", 0.1667, 0.1667, 0.1296], ["N", 0.3333, 0.5, 0.1296], ["N", 0.5, 0.8333, 0.1296], ["N", 0.5, 0.3333, 0.1296], ["N", 0.6667, 0.6667, 0.1296], ["N", 0.8333, 1.0, 0.1296], ["N", 0.6667, 0.1667, 0.1296], ["N", 0.8333, 0.5, 0.1296], ["N", 0.0, 0.8333, 0.1296], ["N", 1.0, 0.3333, 0.1296], ["Ga", 0.1667, 0.6667, 0.173], ["Ga", 0.3333, 1.0, 0.173], ["Ga", 0.1667, 0.1667, 0.173], ["Ga", 0.3333, 0.5, 0.173], ["Ga", 0.5, 0.8333, 0.173], ["Ga", 0.5, 0.3333, 0.173], ["Ga", 0.6667, 0.6667, 0.173], ["Ga", 0.8333, 1.0, 0.173], ["Ga", 0.6667, 0.1667, 0.173], ["Ga", 0.8333, 0.5, 0.173], ["Ga", 0.0, 0.8333, 0.173], ["Ga", 1.0, 0.3333, 0.173], ["N", 0.0, 0.5, 0.1872], ["N", 0.1667, 0.8333, 0.1872], ["N", 0.0, 0.0, 0.1872], ["N", 0.1667, 0.3333, 0.1872], ["N", 0.3333, 0.6667, 0.1872], ["N", 0.3333, 0.1667, 0.1872], ["N", 0.5, 0.5, 0.1872], ["N", 0.6667, 0.8333, 0.1872], ["N", 0.5, 0.0, 0.1872], ["N", 0.6667, 0.3333, 0.1872], ["N", 0.8333, 0.6667, 0.1872], ["N", 0.8333, 0.1667, 0.1872], ["Ga", 0.0, 0.5, 0.2307], ["Ga", 0.1667, 0.8333, 0.2307], ["Ga", 0.0, 0.0, 0.2307], ["Ga", 0.1667, 0.3333, 0.2307], ["Ga", 0.3333, 0.6667, 0.2307], ["Ga", 0.3333, 0.1667, 0.2307], ["Ga", 0.5, 0.5, 0.2307], ["Ga", 0.6667, 0.8333, 0.2307], ["Ga", 0.5, 0.0, 0.2307], ["Ga", 0.6667, 0.3333, 0.2307], ["Ga", 0.8333, 0.6667, 0.2307], ["Ga", 0.8333, 0.1667, 0.2307], ["N", 0.1667, 0.6667, 0.2449], ["N", 0.3333, 1.0, 0.2449], ["N", 0.1667, 0.1667, 0.2449], ["N", 0.3333, 0.5, 0.2449], ["N", 0.5, 0.8333, 0.2449], ["N", 0.5, 0.3333, 0.2449], ["N", 0.6667, 0.6667, 0.2449], ["N", 0.8333, 1.0, 0.2449], ["N", 0.6667, 0.1667, 0.2449], ["N", 0.8333, 0.5, 0.2449], ["N", 0.0, 0.8333, 0.2449], ["N", 1.0, 0.3333, 0.2449], ["H", 0.3333, 1.0, 0.2676], ["H", 0.1667, 0.1667, 0.2676], ["H", 0.3333, 0.5, 0.2676], ["H", 0.5, 0.8333, 0.2676], ["H", 0.6667, 0.6667, 0.2676], ["H", 0.6667, 0.1667, 0.2676], ["H", 0.8333, 0.5, 0.2676], ["H", 0.0, 0.8333, 0.2676], ["H", 1.0, 0.3333, 0.2676], ["O", 0.5747, 0.1591, 0.8952], ["Tm", 0.6059, 0.1885, 0.9412], ["Tm", 0.7879, 0.5797, 0.8714], ["O", 0.5388, 0.6719, 0.7171], ["Tm", 0.3036, 0.4948, 0.934], ["O", 0.2085, 0.558, 0.8863], ["O", 0.1946, 0.0086, 0.902], ["Tm", 0.4767, 0.9164, 0.8066], ["O", 0.8245, 0.1612, 0.6616], ["O", 0.6904, 0.5253, 0.7114], ["O", 0.6897, 0.8452, 0.9572], ["O", 0.0122, 0.011, 0.6668], ["Ta", 0.7095, 0.1345, 0.8708], ["Tm", 0.1826, 0.197, 0.6936], ["Tm", 0.3641, 0.0389, 0.8717], ["O", 0.8753, 0.2485, 0.7871], ["O", 0.1759, 0.0176, 0.7189], ["Tm", 0.8185, 0.5327, 0.751], ["O", 0.4344, 0.3162, 0.7834], ["O", 0.3558, 0.6758, 0.662], ["O", 0.6744, 0.9845, 0.7219], ["O", 0.4701, 0.6125, 0.8997], ["Tm", 0.6793, 0.153, 0.7542], ["Tm", 0.9752, 0.8179, 0.9285], ["O", 0.8385, 0.7908, 0.8478], ["O", 0.0708, 0.4576, 0.8301], ["O", 0.8251, 0.8335, 0.7148], ["Tm", 0.2882, 0.5739, 0.8058], ["O", 0.6739, 0.336, 0.6614], ["O", 0.1712, 0.5232, 0.7271], ["O", 0.0058, 0.526, 0.7747], ["Tm", 0.4409, 0.4066, 0.8703], ["O", 0.7298, 0.3796, 0.7856], ["O", 0.1864, 0.8929, 0.8462], ["O", 0.8439, 0.6706, 0.9604], ["Tm", 0.3464, 0.0006, 0.6888], ["O", 0.365, 0.3197, 0.7221], ["O", 0.4839, 0.9892, 0.9605], ["O", 0.3204, 0.7314, 0.8388], ["O", 0.0025, 0.737, 0.737], ["Ta", 0.8972, 0.422, 0.8103], ["O", 0.7431, 0.015, 0.8453], ["O", 0.6152, 0.4883, 0.8373], ["O", 0.5274, 0.0651, 0.8415], ["O", 0.243, 0.4078, 0.7758], ["O", 0.2055, 0.0389, 0.7851], ["Tm", 0.3136, 0.8366, 0.9387], ["Tm", 0.8684, 0.0647, 0.8061], ["O", 0.5144, 0.1668, 0.7183], ["Tm", 0.1872, 0.5128, 0.6824], ["O", 0.1443, 0.8321, 0.9586], ["Tm", 0.2293, 0.2348, 0.8066], ["Tm", 0.0428, 0.3308, 0.7532], ["O", 0.249, 0.3207, 0.8996], ["O", 0.6697, 0.3787, 0.9614], ["O", 0.5391, 0.5223, 0.664], ["Tm", 0.3682, 0.1446, 0.7541], ["Tm", 0.1102, 0.6812, 0.8553], ["O", 0.8268, 0.3443, 0.7297], ["Tm", 0.6688, 0.8188, 0.7547], ["Ta", 0.6758, 0.6666, 0.6897], ["O", 0.3016, 0.6605, 0.9585], ["Tm", 0.4961, 0.8321, 0.6928], ["O", 0.1674, 0.8476, 0.6637], ["Tm", 0.1983, 0.1575, 0.9339], ["Tm", 0.1769, 0.6998, 0.7469], ["O", 0.3709, 0.2117, 0.8461], ["Tm", 0.5244, 0.3348, 0.6909], ["Tm", 0.8288, 0.0301, 0.9373], ["O", 0.7915, 0.1805, 0.9585], ["O", 0.1936, 0.3467, 0.6621], ["Tm", 0.0267, 0.9453, 0.761], ["O", 0.055, 0.1402, 0.8385], ["O", 0.3318, 0.8377, 0.7158], ["O", 0.9349, 0.9814, 0.8999], ["O", 0.8932, 0.2546, 0.8836], ["O", 0.8355, 0.8691, 0.7862], ["O", 0.0092, 0.2096, 0.7125], ["Tm", 0.6502, 0.5433, 0.9379], ["O", 0.3672, 0.1722, 0.9575], ["O", 0.759, 0.3002, 0.84], ["Tm", 0.0114, 0.8304, 0.6928], ["O", 0.1575, 0.315, 0.9578], ["O", 0.9985, 0.6964, 0.8913], ["O", 0.9177, 0.5846, 0.8308], ["O", 0.6626, 0.9768, 0.7817], ["Tm", 0.5575, 0.2679, 0.8178], ["Tm", 0.8438, 0.027, 0.6917], ["O", 0.3451, 0.1794, 0.6647], ["O", 0.4983, 0.986, 0.6632], ["O", 0.4658, 0.5026, 0.96], ["O", 0.8352, 0.6943, 0.664], ["O", 0.6103, 0.4291, 0.8978], ["O", 0.5493, 0.7332, 0.8484], ["O", 0.3777, 0.8461, 0.8931], ["O", 0.6817, 0.9936, 0.9013], ["O", 0.6805, 0.6041, 0.7675], ["O", 0.301, 0.4304, 0.8385], ["Ta", 0.3937, 0.6999, 0.8751], ["O", 0.6724, 0.8262, 0.6653], ["Tm", 0.6737, 0.6773, 0.8138], ["Tm", 0.4547, 0.4862, 0.7564], ["Tm", 0.8319, 0.3294, 0.684], ["O", 0.5008, 0.6693, 0.7857], ["O", 0.0062, 0.4956, 0.6633], ["O", 0.5005, 0.0992, 0.7814], ["Tm", 0.1046, 0.3347, 0.8667], ["Tm", 0.7261, 0.8433, 0.8802], ["O", 0.0382, 0.1399, 0.7724], ["Tm", 0.0472, 0.9612, 0.8622], ["O", 0.0062, 0.0079, 0.9575], ["O", 0.7648, 0.7037, 0.9055], ["O", 0.306, 0.7592, 0.7824]]}, "structure_after_r2scan": {"lattice_angstrom": [[9.567, 5.524, 0.0], [-9.567, 5.524, 0.0], [0.0, 0.0, 45.033]], "sites_fractional": [["Ga", 0.0034, 0.5001, 0.6224], ["Ga", 0.1701, 0.833, 0.6231], ["Ga", 0.0048, 0.9993, 0.6247], ["Ga", 0.1723, 0.332, 0.6212], ["Ga", 0.3405, 0.6694, 0.622], ["Ga", 0.3365, 0.1668, 0.6231], ["Ga", 0.5033, 0.5012, 0.6226], ["Ga", 0.6698, 0.8319, 0.6232], ["Ga", 0.5055, 0.9995, 0.623], ["Ga", 0.6697, 0.3326, 0.6212], ["Ga", 0.8361, 0.6678, 0.6225], ["Ga", 0.8342, 0.1635, 0.6207], ["N", 0.1706, 0.6667, 0.6089], ["N", 0.3375, 0.0006, 0.6091], ["N", 0.1689, 0.1631, 0.6087], ["N", 0.3385, 0.5013, 0.608], ["N", 0.5065, 0.8343, 0.6082], ["N", 0.502, 0.3341, 0.6088], ["N", 0.6695, 0.6667, 0.6085], ["N", 0.8376, 0.9965, 0.6091], ["N", 0.6683, 0.1657, 0.6075], ["N", 0.8377, 0.5022, 0.6088], ["N", 0.0032, 0.8339, 0.6091], ["N", 0.0035, 0.3326, 0.6084], ["Ga", 0.1672, 0.6669, 0.5655], ["Ga", 0.334, 0.0002, 0.5657], ["Ga", 0.1666, 0.1654, 0.5654], ["Ga", 0.3344, 0.5005, 0.5651], ["Ga", 0.5012, 0.8338, 0.5652], ["Ga", 0.4997, 0.3334, 0.5654], ["Ga", 0.6669, 0.6669, 0.5653], ["Ga", 0.8341, 0.9988, 0.5656], ["Ga", 0.6662, 0.166, 0.5648], ["Ga", 0.8342, 0.5008, 0.5653], ["Ga", 0.0006, 0.834, 0.5657], ["Ga", 0.0006, 0.3335, 0.5652], ["N", 0.0, 0.5, 0.5512], ["N", 0.1667, 0.8333, 0.5512], ["N", 0.0, 0.0, 0.5512], ["N", 0.1667, 0.3333, 0.5512], ["N", 0.3333, 0.6667, 0.5512], ["N", 0.3333, 0.1667, 0.5512], ["N", 0.5, 0.5, 0.5512], ["N", 0.6667, 0.8333, 0.5512], ["N", 0.5, 0.0, 0.5512], ["N", 0.6667, 0.3333, 0.5512], ["N", 0.8333, 0.6667, 0.5512], ["N", 0.8333, 0.1667, 0.5512], ["Ga", 0.0, 0.5, 0.5077], ["Ga", 0.1667, 0.8333, 0.5077], ["Ga", 0.0, 0.0, 0.5077], ["Ga", 0.1667, 0.3333, 0.5077], ["Ga", 0.3333, 0.6667, 0.5077], ["Ga", 0.3333, 0.1667, 0.5077], ["Ga", 0.5, 0.5, 0.5077], ["Ga", 0.6667, 0.8333, 0.5077], ["Ga", 0.5, 0.0, 0.5077], ["Ga", 0.6667, 0.3333, 0.5077], ["Ga", 0.8333, 0.6667, 0.5077], ["Ga", 0.8333, 0.1667, 0.5077], ["N", 0.1667, 0.6667, 0.4935], ["N", 0.3333, 1.0, 0.4935], ["N", 0.1667, 0.1667, 0.4935], ["N", 0.3333, 0.5, 0.4935], ["N", 0.5, 0.8333, 0.4935], ["N", 0.5, 0.3333, 0.4935], ["N", 0.6667, 0.6667, 0.4935], ["N", 0.8333, 1.0, 0.4935], ["N", 0.6667, 0.1667, 0.4935], ["N", 0.8333, 0.5, 0.4935], ["N", 0.0, 0.8333, 0.4935], ["N", 1.0, 0.3333, 0.4935], ["Ga", 0.1667, 0.6667, 0.45], ["Ga", 0.3333, 1.0, 0.45], ["Ga", 0.1667, 0.1667, 0.45], ["Ga", 0.3333, 0.5, 0.45], ["Ga", 0.5, 0.8333, 0.45], ["Ga", 0.5, 0.3333, 0.45], ["Ga", 0.6667, 0.6667, 0.45], ["Ga", 0.8333, 1.0, 0.45], ["Ga", 0.6667, 0.1667, 0.45], ["Ga", 0.8333, 0.5, 0.45], ["Ga", 0.0, 0.8333, 0.45], ["Ga", 1.0, 0.3333, 0.45], ["N", 0.0, 0.5, 0.4358], ["N", 0.1667, 0.8333, 0.4358], ["N", 0.0, 0.0, 0.4358], ["N", 0.1667, 0.3333, 0.4358], ["N", 0.3333, 0.6667, 0.4358], ["N", 0.3333, 0.1667, 0.4358], ["N", 0.5, 0.5, 0.4358], ["N", 0.6667, 0.8333, 0.4358], ["N", 0.5, 0.0, 0.4358], ["N", 0.6667, 0.3333, 0.4358], ["N", 0.8333, 0.6667, 0.4358], ["N", 0.8333, 0.1667, 0.4358], ["Ga", 0.0, 0.5, 0.3924], ["Ga", 0.1667, 0.8333, 0.3924], ["Ga", 0.0, 0.0, 0.3924], ["Ga", 0.1667, 0.3333, 0.3924], ["Ga", 0.3333, 0.6667, 0.3924], ["Ga", 0.3333, 0.1667, 0.3924], ["Ga", 0.5, 0.5, 0.3924], ["Ga", 0.6667, 0.8333, 0.3924], ["Ga", 0.5, 0.0, 0.3924], ["Ga", 0.6667, 0.3333, 0.3924], ["Ga", 0.8333, 0.6667, 0.3924], ["Ga", 0.8333, 0.1667, 0.3924], ["N", 0.1667, 0.6667, 0.3781], ["N", 0.3333, 1.0, 0.3781], ["N", 0.1667, 0.1667, 0.3781], ["N", 0.3333, 0.5, 0.3781], ["N", 0.5, 0.8333, 0.3781], ["N", 0.5, 0.3333, 0.3781], ["N", 0.6667, 0.6667, 0.3781], ["N", 0.8333, 1.0, 0.3781], ["N", 0.6667, 0.1667, 0.3781], ["N", 0.8333, 0.5, 0.3781], ["N", 0.0, 0.8333, 0.3781], ["N", 1.0, 0.3333, 0.3781], ["H", 0.3333, 1.0, 0.3555], ["H", 0.1667, 0.1667, 0.3555], ["H", 0.3333, 0.5, 0.3555], ["H", 0.5, 0.8333, 0.3555], ["H", 0.6667, 0.6667, 0.3555], ["H", 0.6667, 0.1667, 0.3555], ["H", 0.8333, 0.5, 0.3555], ["H", 0.0, 0.8333, 0.3555], ["H", 1.0, 0.3333, 0.3555], ["Ga", 0.9984, 0.5019, 0.0073], ["Ga", 0.1579, 0.8339, 0.0005], ["Ga", 0.9995, 0.001, 0.9997], ["Ga", 0.1616, 0.3267, 0.9986], ["Ga", 0.3286, 0.6663, 0.9987], ["Ga", 0.3369, 0.1682, 0.9988], ["Ga", 0.4896, 0.4996, 0.0009], ["Ga", 0.6663, 0.8333, 0.9973], ["Ga", 0.4942, 0.9976, 0.0012], ["Ga", 0.6631, 0.343, 0.0015], ["Ga", 0.8319, 0.6701, 0.0005], ["Ga", 0.8235, 0.1702, 0.9996], ["N", 0.165, 0.6693, 0.0147], ["N", 0.3279, 0.9975, 0.0147], ["N", 0.1673, 0.1658, 0.014], ["N", 0.3222, 0.4986, 0.0143], ["N", 0.4978, 0.8308, 0.0133], ["N", 0.4955, 0.3369, 0.0154], ["N", 0.6619, 0.6661, 0.014], ["N", 0.8324, 0.0057, 0.0132], ["N", 0.6589, 0.1702, 0.0144], ["N", 0.8335, 0.5039, 0.0157], ["N", 0.9952, 0.8353, 0.0154], ["N", 0.9962, 0.3324, 0.0136], ["Ga", 0.1687, 0.669, 0.0583], ["Ga", 0.3328, 0.0004, 0.0575], ["Ga", 0.1672, 0.1663, 0.057], ["Ga", 0.3316, 0.4998, 0.0573], ["Ga", 0.5004, 0.8327, 0.0568], ["Ga", 0.4985, 0.3334, 0.0579], ["Ga", 0.6658, 0.6669, 0.0571], ["Ga", 0.8332, 0.0001, 0.0567], ["Ga", 0.6655, 0.1669, 0.0576], ["Ga", 0.8319, 0.5007, 0.0588], ["Ga", 0.9995, 0.834, 0.0579], ["Ga", 0.0, 0.3313, 0.0579], ["N", 0.0, 0.5, 0.0719], ["N", 0.1667, 0.8333, 0.0719], ["N", 0.0, 0.0, 0.0719], ["N", 0.1667, 0.3333, 0.0719], ["N", 0.3333, 0.6667, 0.0719], ["N", 0.3333, 0.1667, 0.0719], ["N", 0.5, 0.5, 0.0719], ["N", 0.6667, 0.8333, 0.0719], ["N", 0.5, 0.0, 0.0719], ["N", 0.6667, 0.3333, 0.0719], ["N", 0.8333, 0.6667, 0.0719], ["N", 0.8333, 0.1667, 0.0719], ["Ga", 0.0, 0.5, 0.1153], ["Ga", 0.1667, 0.8333, 0.1153], ["Ga", 0.0, 0.0, 0.1153], ["Ga", 0.1667, 0.3333, 0.1153], ["Ga", 0.3333, 0.6667, 0.1153], ["Ga", 0.3333, 0.1667, 0.1153], ["Ga", 0.5, 0.5, 0.1153], ["Ga", 0.6667, 0.8333, 0.1153], ["Ga", 0.5, 0.0, 0.1153], ["Ga", 0.6667, 0.3333, 0.1153], ["Ga", 0.8333, 0.6667, 0.1153], ["Ga", 0.8333, 0.1667, 0.1153], ["N", 0.1667, 0.6667, 0.1296], ["N", 0.3333, 1.0, 0.1296], ["N", 0.1667, 0.1667, 0.1296], ["N", 0.3333, 0.5, 0.1296], ["N", 0.5, 0.8333, 0.1296], ["N", 0.5, 0.3333, 0.1296], ["N", 0.6667, 0.6667, 0.1296], ["N", 0.8333, 1.0, 0.1296], ["N", 0.6667, 0.1667, 0.1296], ["N", 0.8333, 0.5, 0.1296], ["N", 0.0, 0.8333, 0.1296], ["N", 1.0, 0.3333, 0.1296], ["Ga", 0.1667, 0.6667, 0.173], ["Ga", 0.3333, 1.0, 0.173], ["Ga", 0.1667, 0.1667, 0.173], ["Ga", 0.3333, 0.5, 0.173], ["Ga", 0.5, 0.8333, 0.173], ["Ga", 0.5, 0.3333, 0.173], ["Ga", 0.6667, 0.6667, 0.173], ["Ga", 0.8333, 1.0, 0.173], ["Ga", 0.6667, 0.1667, 0.173], ["Ga", 0.8333, 0.5, 0.173], ["Ga", 0.0, 0.8333, 0.173], ["Ga", 1.0, 0.3333, 0.173], ["N", 0.0, 0.5, 0.1872], ["N", 0.1667, 0.8333, 0.1872], ["N", 0.0, 0.0, 0.1872], ["N", 0.1667, 0.3333, 0.1872], ["N", 0.3333, 0.6667, 0.1872], ["N", 0.3333, 0.1667, 0.1872], ["N", 0.5, 0.5, 0.1872], ["N", 0.6667, 0.8333, 0.1872], ["N", 0.5, 0.0, 0.1872], ["N", 0.6667, 0.3333, 0.1872], ["N", 0.8333, 0.6667, 0.1872], ["N", 0.8333, 0.1667, 0.1872], ["Ga", 0.0, 0.5, 0.2307], ["Ga", 0.1667, 0.8333, 0.2307], ["Ga", 0.0, 0.0, 0.2307], ["Ga", 0.1667, 0.3333, 0.2307], ["Ga", 0.3333, 0.6667, 0.2307], ["Ga", 0.3333, 0.1667, 0.2307], ["Ga", 0.5, 0.5, 0.2307], ["Ga", 0.6667, 0.8333, 0.2307], ["Ga", 0.5, 0.0, 0.2307], ["Ga", 0.6667, 0.3333, 0.2307], ["Ga", 0.8333, 0.6667, 0.2307], ["Ga", 0.8333, 0.1667, 0.2307], ["N", 0.1667, 0.6667, 0.2449], ["N", 0.3333, 1.0, 0.2449], ["N", 0.1667, 0.1667, 0.2449], ["N", 0.3333, 0.5, 0.2449], ["N", 0.5, 0.8333, 0.2449], ["N", 0.5, 0.3333, 0.2449], ["N", 0.6667, 0.6667, 0.2449], ["N", 0.8333, 1.0, 0.2449], ["N", 0.6667, 0.1667, 0.2449], ["N", 0.8333, 0.5, 0.2449], ["N", 0.0, 0.8333, 0.2449], ["N", 1.0, 0.3333, 0.2449], ["H", 0.3333, 1.0, 0.2676], ["H", 0.1667, 0.1667, 0.2676], ["H", 0.3333, 0.5, 0.2676], ["H", 0.5, 0.8333, 0.2676], ["H", 0.6667, 0.6667, 0.2676], ["H", 0.6667, 0.1667, 0.2676], ["H", 0.8333, 0.5, 0.2676], ["H", 0.0, 0.8333, 0.2676], ["H", 1.0, 0.3333, 0.2676], ["O", 0.5797, 0.1479, 0.8944], ["Tm", 0.6196, 0.1896, 0.9402], ["Tm", 0.792, 0.5663, 0.8721], ["O", 0.5378, 0.6636, 0.7173], ["Tm", 0.2965, 0.4874, 0.9341], ["O", 0.213, 0.5462, 0.8868], ["O", 0.2143, 0.9819, 0.9063], ["Tm", 0.4783, 0.9027, 0.8065], ["O", 0.8177, 0.1467, 0.6608], ["O", 0.6899, 0.5188, 0.7114], ["O", 0.6948, 0.8487, 0.9578], ["O", 0.0121, 0.0043, 0.6669], ["Ta", 0.7172, 0.1291, 0.8703], ["Tm", 0.1822, 0.1893, 0.6937], ["Tm", 0.3725, 0.0249, 0.8717], ["O", 0.8758, 0.2398, 0.7873], ["O", 0.174, 0.0084, 0.7187], ["Tm", 0.8172, 0.5221, 0.7509], ["O", 0.4363, 0.3064, 0.7834], ["O", 0.3525, 0.6668, 0.6626], ["O", 0.6754, 0.9779, 0.7219], ["O", 0.4694, 0.5905, 0.9009], ["Tm", 0.6789, 0.1425, 0.7544], ["Tm", 0.9776, 0.8048, 0.9284], ["O", 0.8498, 0.785, 0.8477], ["O", 0.072, 0.4461, 0.8306], ["O", 0.8247, 0.826, 0.7147], ["Tm", 0.2847, 0.5615, 0.8057], ["O", 0.6769, 0.3291, 0.6615], ["O", 0.18, 0.5184, 0.728], ["O", 0.0085, 0.5168, 0.7747], ["Tm", 0.4425, 0.3941, 0.871], ["O", 0.7318, 0.3723, 0.7863], ["O", 0.1917, 0.8763, 0.8477], ["O", 0.8368, 0.6655, 0.9607], ["Tm", 0.3461, 0.994, 0.6887], ["O", 0.3645, 0.3108, 0.722], ["O", 0.4833, 0.9938, 0.9602], ["O", 0.3289, 0.7185, 0.8395], ["O", 0.0004, 0.7268, 0.737], ["Ta", 0.8994, 0.4138, 0.8104], ["O", 0.7524, 0.0087, 0.8454], ["O", 0.6176, 0.476, 0.838], ["O", 0.5353, 0.0562, 0.8408], ["O", 0.2427, 0.395, 0.776], ["O", 0.2043, 0.0288, 0.7856], ["Tm", 0.3105, 0.8442, 0.9371], ["Tm", 0.8716, 0.0559, 0.8054], ["O", 0.5161, 0.1614, 0.7181], ["Tm", 0.186, 0.4981, 0.6831], ["O", 0.1365, 0.8157, 0.9603], ["Tm", 0.2321, 0.2275, 0.8063], ["Tm", 0.0409, 0.3238, 0.7527], ["O", 0.2472, 0.3067, 0.8994], ["O", 0.6667, 0.3738, 0.9616], ["O", 0.5379, 0.5155, 0.664], ["Tm", 0.3684, 0.1342, 0.7542], ["Tm", 0.1152, 0.6639, 0.8567], ["O", 0.8291, 0.3368, 0.7306], ["Tm", 0.6703, 0.8083, 0.7551], ["Ta", 0.6747, 0.6595, 0.6897], ["O", 0.2997, 0.6614, 0.9576], ["Tm", 0.4954, 0.8237, 0.6934], ["O", 0.1666, 0.8402, 0.6636], ["Tm", 0.1949, 0.1422, 0.9328], ["Tm", 0.1779, 0.6925, 0.7472], ["O", 0.3702, 0.1965, 0.8469], ["Tm", 0.5257, 0.3289, 0.6908], ["Tm", 0.8397, 0.0308, 0.938], ["O", 0.798, 0.1791, 0.9592], ["O", 0.1997, 0.3382, 0.6613], ["Tm", 0.0268, 0.933, 0.7608], ["O", 0.0574, 0.1303, 0.8378], ["O", 0.3355, 0.8359, 0.7167], ["O", 0.9572, 0.9777, 0.9002], ["O", 0.8992, 0.2521, 0.8842], ["O", 0.8377, 0.8587, 0.7864], ["O", 0.0089, 0.2186, 0.7093], ["Tm", 0.6442, 0.5387, 0.9374], ["O", 0.3605, 0.1709, 0.9588], ["O", 0.7626, 0.295, 0.8408], ["Tm", 0.0094, 0.8205, 0.6929], ["O", 0.1531, 0.3045, 0.958], ["O", 0.0011, 0.677, 0.8928], ["O", 0.9228, 0.5762, 0.8313], ["O", 0.6658, 0.9682, 0.7816], ["Tm", 0.5597, 0.2573, 0.818], ["Tm", 0.8431, 0.0189, 0.6916], ["O", 0.3444, 0.1734, 0.6647], ["O", 0.4965, 0.9768, 0.6632], ["O", 0.4621, 0.5018, 0.9607], ["O", 0.834, 0.6877, 0.6638], ["O", 0.6136, 0.4163, 0.8985], ["O", 0.5613, 0.7214, 0.8501], ["O", 0.3929, 0.8353, 0.8934], ["O", 0.6978, 0.9934, 0.9015], ["O", 0.6789, 0.5937, 0.7678], ["O", 0.304, 0.4197, 0.8385], ["Ta", 0.4019, 0.6863, 0.8756], ["O", 0.672, 0.8211, 0.6655], ["Tm", 0.6774, 0.6656, 0.8145], ["Tm", 0.4538, 0.4768, 0.7564], ["Tm", 0.8321, 0.3154, 0.6848], ["O", 0.5016, 0.663, 0.7868], ["O", 0.0053, 0.4851, 0.6638], ["O", 0.5004, 0.0881, 0.7814], ["Tm", 0.1073, 0.3233, 0.8666], ["Tm", 0.7408, 0.8435, 0.8799], ["O", 0.0352, 0.1284, 0.77], ["Tm", 0.0566, 0.9521, 0.8606], ["O", 0.0082, 0.9986, 0.9585], ["O", 0.7699, 0.6967, 0.905], ["O", 0.3014, 0.748, 0.7834]]}, "definitions": "The barrier for holes is the channel's valence edge less the insulator's, and that for electrons is the insulator's conduction edge less the channel's. By our own rule, the glass's valence edge passes over one filled level for every 20 anions, which in oxides usually puts it 0.2 to 0.7 eV under the highest, and with nitrogen can put it further. Its conduction edge passes over up to as many empty levels that are spread over fewer than ten atoms.", "run_times": ["r²SCAN and HSE06 on the channel's crystal in our DFT code (4 atoms): 11 s on 16 vCPUs (Intel Xeon).", "melt, quench and vibrations of the glass with PET-MAD, 6 runs (99 atoms): 2,076 to 2,192 s each on 4 vCPUs (AMD EPYC).", "r²SCAN relaxation of the glass in our DFT code, 6 runs (99 atoms): 139 to 626 s each on 16 vCPUs (Intel Xeon).", "levels of the glass in our DFT code, once with HSE06 and twice with dielectric-dependent PBE0, 6 runs (99 atoms): 319 to 425 s each on 16 vCPUs (Intel Xeon).", "melt and quench of the insulator on the channel with PET-MAD, 10 runs (281 atoms): 775 to 2,144 s each on 16 vCPUs (AMD EPYC, Intel Xeon).", "r²SCAN relaxation of the stack in our DFT code, 10 runs (371 atoms): 350 to 1,173 s each on 16 vCPUs (AMD EPYC, Intel Xeon)."]}